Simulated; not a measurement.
{"formula": "Na3Ba2EuBiSb2", "space_group": "Amm2", "property": "magnetic ground state among collinear orders", "method": {"name": "r²SCAN+rVV10", "program": "dft", "known_error": "On compounds whose moments are Eu's in our tests, it told rightly whether a magnet has a net moment or is an antiferromagnet in 40 of 65, gave a net moment to 25 of the 51 antiferromagnets, and gave moments to all 6 that have no magnetic order. Its competing phases and elements may have used any of our builds. Put on one zero, their energies agreed within 0.13 meV per atom in nine of ten, but about one magnetic run in fifty ended in another state."}, "notes": ["The moments are spins alone, and a site's is that within a sphere whose radius is about 0.4 of its atom's shortest bond.", "The values with spin–orbit coupling rest on a further run, with no atom moved and the spins started along c. All the others leave it out.", "r²SCAN can make the volume of a compound of divalent Eu 5% too small.", "r²SCAN puts europium's filled 4f states too high, so the real gap may be much wider than r²SCAN's.", "With spin–orbit coupling a gap in r²SCAN+rVV10 is usually too narrow, so it needn't be nearer the real one than the gap without."], "caution": "Some of these results are doubtful; see the notes after them.", "structure": {"cell": {"a": 4.987, "b": 14.34, "c": 8.482}, "sites": [["Na", "2a", 0, 0, 0], ["Na", "4d", 0, 0.1212, 0.3665], ["Ba", "4e", 0.5, 0.2117, 0.0281], ["Eu", "2b", 0.5, 0, 0.6577], ["Bi", "2b", 0.5, 0, 0.2541], ["Sb", "4d", 0, 0.1597, 0.7387]], "relaxed_in": "r²SCAN+rVV10", "starting_structure": "a calculated one from the Open Quantum Materials Database"}, "values": {"magnetic_order": "ferromagnetic", "kind_of_order_is_decided_in_this_method": false, "net_moment_μB_per_formula_unit": 7.0, "magnetisation_T": 0.27, "site_moments_μB": {"Eu": 6.96, "Sb": -0.03}, "with_spin_orbit": {"sizes_of_spin_moments_μB": {"Eu": 6.93}, "net_spin_moment_μB_per_formula_unit": 6.98}, "without_it_on_the_same_k_points": {"sizes_of_spin_moments_μB": {"Eu": 6.96}, "net_spin_moment_μB_per_formula_unit": 7.0}, "list_of_orders": [{"order": "parallel spins", "energy_meV_per_magnetic_atom": 0}, {"order": "spins opposed in none of the Eu–Eu pairs at 4.99 Å and all at 8.33 Å", "energy_meV_per_magnetic_atom": 0.3}, {"order": "spins opposed in none of the Eu–Eu pairs at 4.99 Å and half at 8.33 Å", "energy_meV_per_magnetic_atom": 0.6}, {"order": "spins opposed in all of the Eu–Eu pairs at 4.99 Å and none at 8.33 Å", "energy_meV_per_magnetic_atom": 2.3}]}, "ground_state": {"method": "r²SCAN+rVV10", "program": "dft", "energy_above_hull_meV_per_atom": 6}, "notes_on_the_results": {"notes": ["By their coarse meshes of k-points, the list's energies can be several meV off.", "The magnetic order is undecided, since the lowest states are too close to rank with confidence. One of them has opposed spins and no net moment, and the values are for another.", "This is the lowest state found from six collinear starts. The list's distances and energies, per Eu, are from rougher runs with fewer k-points, on the structure relaxed from parallel spins. With the full k-points, and relaxed only where that promised a gain, the best other state lies 0.4 meV per Eu higher. The gap depends on the order: in r²SCAN+rVV10 and on the same k-points, another state, with opposed spins and no net moment, has a gap that is 0.10 eV wider. The list leaves out further states, from +2.4 up."]}}